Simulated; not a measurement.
{"formula": "BaTiF6", "space_group": "R-3m", "property": "Seebeck coefficient against doping and temperature", "of": {"carriers": "holes"}, "method": {"name": "Boltzmann equation at a constant relaxation time, on r²SCAN's bands with spin–orbit coupling", "program": "The DFT code and BoltzTraP2 26.3.1"}, "notes": ["BoltzTraP2 interpolated the bands from 69 k-points that symmetry leaves distinct, and misses further points near the edges by about 1 meV.", "Each mass is that of one parabolic band with as many holes and the same conductivity or Seebeck coefficient.", "The values without an axis are for grains of all orientations side by side.", "While one sign of carrier conducts, the coefficient depends on how the relaxation time changes with energy, and not on its length. The second set of values has scattering in proportion to the density of states, which in doped crystals missed measurements by more, nearly always falling short, and sometimes had the wrong sign.", "Doping only moves the Fermi level in the static crystal's bands, which is crude at 10²¹ per cm³. Phonon drag and polarons are left out, and whether the crystal can be so doped or so heated isn't calculated.", "The remaining notes are on the crystal's structure and ground state.", "The gap of a halide in r²SCAN is typically 25 to 35% too narrow, by our tests."], "caution": "Some of these results are doubtful; see the notes after them.", "structure": {"cell": {"a": 7.408, "c": 7.224}, "sites": [["Ba", "3a", 0, 0, 0], ["Ti", "3b", 0, 0, 0.5], ["F", "18h", 0.1163, 0.8837, 0.6562]], "relaxed_in": "r²SCAN", "starting_structure": "a calculated one from the Materials Project"}, "values": {"net_doping_per_cm3": [1e+18, 1e+19, 1e+20, 1e+21], "seebeck_coefficient_microvolt_per_K": {"300 K": [669, 471, 276, 108], "600 K": [756, 558, 361, 173], "900 K": [800, 602, 404, 210]}, "seebeck_coefficient_with_scattering_by_density_of_states_microvolt_per_K": {"300 K": [617, 419, 228, 72], "600 K": [704, 506, 309, 125], "900 K": [750, 552, 354, 162]}, "seebeck_coefficient_by_axis_microvolt_per_K": {"a": {"300 K": [669, 471, 277, 108], "600 K": [757, 558, 361, 173], "900 K": [800, 602, 404, 209]}, "c": {"300 K": [666, 468, 274, 105], "600 K": [753, 555, 357, 170], "900 K": [802, 604, 406, 214]}}, "conductivity_over_relaxation_time_1e18_per_ohm_m_s": {"300 K": [0.0084, 0.084, 0.84, 8.1], "600 K": [0.0078, 0.078, 0.78, 7.5], "900 K": [0.0068, 0.068, 0.67, 6.4]}, "conductivity_over_relaxation_time_by_axis_1e18_per_ohm_m_s": {"a": {"300 K": [0.011, 0.11, 1.1, 11], "600 K": [0.011, 0.11, 1.1, 10], "900 K": [0.0091, 0.091, 0.91, 8.6]}, "c": {"300 K": [0.0027, 0.027, 0.27, 2.5], "600 K": [0.0024, 0.024, 0.24, 2.3], "900 K": [0.0021, 0.021, 0.2, 1.9]}}, "fermi_level_below_the_valence_band_top_eV": {"300 K": [-0.14, -0.08, -0.01, 0.08], "600 K": [-0.33, -0.21, -0.09, 0.06], "900 K": [-0.55, -0.37, -0.19, 0.01]}, "conductivity_mass_in_electron_masses": {"300 K": [3.3, 3.3, 3.3, 3.5], "600 K": [3.6, 3.6, 3.6, 3.8], "900 K": [4.2, 4.2, 4.2, 4.4]}, "seebeck_mass_in_electron_masses": {"300 K": [3.9, 3.9, 3.9, 3.9], "600 K": [3.8, 3.8, 3.8, 3.8], "900 K": [3.6, 3.6, 3.6, 3.5]}, "highest_power_factor_over_relaxation_time_1e10_W_per_m_K2_s": {"300 K": 9.7, "600 K": 22, "900 K": 28}, "doping_at_that_power_factor_per_cm3": {"300 K": 6e+20, "600 K": 1e+21, "900 K": 1e+21}, "seebeck_coefficient_at_that_power_factor_microvolt_per_K": {"300 K": 136, "600 K": 173, "900 K": 210}, "gap_of_these_bands_eV": 5.05}, "ground_state": {"method": "r²SCAN", "program": "dft", "energy_above_hull_meV_per_atom": 0, "magnetic_order": "none"}, "notes_on_the_results": {"notes": ["The bands have a gap of 5.05 eV, against a gap of 5.05 eV without spin–orbit coupling.", "Within 0.3 eV of their top, the valence bands have maxima at Γ (one valley).", "The highest power factor is sought among the dopings of 10¹⁷ to 10²¹ per cm³ that give the coefficient the carriers' own sign, and leave the Fermi level within 0.5 eV of the gap. At 600 and 900 K it is still rising at one of those limits."], "on_the_method": {"known_error": "In our only tests with gaps over 1 eV in r²SCAN, on three oxides and TiCoSb, whose gaps reach 2.2 eV, it fell short of all 14 measured coefficients, typically by a third."}}, "run_times": {"this_property": ["r²SCAN+SOC single point with band energies, 2 runs (8 atoms, 100 k-points): 7 s (bands at 40 k-points) and 12 s (bands at 69 k-points) on 16 vCPUs (AMD EPYC).", "BoltzTraP2, band interpolation and Boltzmann transport (8 atoms, 11 bands, 69 irreducible k-points): 6 s on 4 vCPUs (AMD EPYC).", "BoltzTraP2, band interpolation and search for valleys (8 atoms, 11 bands, 69 irreducible k-points): 2 s on 4 vCPUs (AMD EPYC).", "Together these used 5.6 vCPU-minutes."]}}